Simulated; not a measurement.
{"material": "amorphous Ga₈₅Si₁₅ oxide", "nominal_atomic_percent": {"Ga": 33.01, "O": 61.17, "Si": 5.83}, "how_its_cells_were_made": "The learned potential PET-MAD-S 1.6 cooled 6 melts of about 103 atoms (starting temperature 2900 to 3100 K) at 64 to 69 K/ps, with its pressure corrected to DFT's, to 45% of their starting temperature, and then to 300 K in a few ps. VASP, in r²SCAN+rVV10 without spin, then relaxed each glass's atoms and volume at 0 K. Springs kept the hot anions from pairing. So fast a quench leaves more disorder than a real glass has, and the composition may really crystallise or unmix.", "cell": "Number 4 of 6. One cell's values scatter about the glass's.", "atoms_in_the_cell": {"Ga": 34, "O": 63, "Si": 6}, "structure": {"method": "A learned potential's quench, last relaxed in r²SCAN+rVV10 by our DFT code.", "cubic_cell_side_angstrom": 10.618, "positions_angstrom": {"Ga": [[2.73, 4.72, 10.03], [0.69, 8.26, 5.39], [10.01, 4.32, 2.2], [2.06, 2.16, 2.8], [5.94, 8.15, 3.25], [3.48, 4.52, 4.08], [1.77, 6.82, 8.19], [4.85, 5.51, 1.36], [7.74, 5.06, 0.15], [1.52, 10.01, 8.25], [2.93, 9.07, 0.08], [1.94, 1.36, 10.47], [8.2, 2.61, 8.43], [9.14, 7.54, 9.82], [4.8, 2.65, 1.36], [6.43, 4.24, 6.32], [6.39, 7.53, 5.94], [4.0, 0.79, 7.74], [2.41, 0.38, 5.21], [5.93, 8.01, 0.09], [9.92, 1.45, 2.48], [9.45, 0.15, 9.91], [6.87, 0.27, 6.55], [0.15, 3.68, 6.53], [3.52, 8.34, 5.88], [9.68, 7.23, 2.64], [8.32, 9.35, 1.55], [7.2, 5.24, 3.4], [6.14, 0.19, 9.9], [9.13, 9.19, 7.12], [0.06, 4.18, 9.65], [1.48, 9.52, 2.66], [5.53, 3.34, 9.19], [7.44, 2.23, 3.78]], "O": [[3.26, 5.62, 8.38], [2.22, 9.2, 4.56], [8.64, 2.89, 2.53], [4.53, 4.17, 10.57], [3.07, 9.93, 6.85], [7.14, 9.47, 0.13], [9.67, 8.06, 0.91], [5.89, 1.8, 2.68], [9.2, 9.18, 8.99], [10.28, 5.35, 6.09], [2.17, 3.28, 4.19], [9.86, 3.38, 8.23], [7.52, 6.82, 10.3], [2.01, 7.24, 6.38], [7.29, 9.01, 6.66], [0.48, 2.85, 1.94], [7.58, 5.96, 6.45], [4.69, 9.42, 10.37], [7.91, 8.24, 2.9], [2.34, 8.07, 1.76], [3.4, 1.68, 6.17], [0.38, 9.3, 6.98], [9.32, 0.24, 1.18], [5.0, 6.76, 9.75], [4.11, 2.81, 8.12], [4.33, 4.2, 5.77], [6.92, 3.84, 4.57], [8.97, 0.83, 4.05], [1.61, 3.21, 10.02], [0.45, 0.66, 9.32], [3.68, 0.7, 3.79], [8.98, 5.59, 3.15], [5.48, 1.82, 10.4], [6.28, 0.87, 4.89], [4.52, 4.13, 2.61], [8.8, 0.44, 6.61], [7.31, 3.74, 9.62], [6.69, 4.93, 1.63], [2.93, 6.22, 3.61], [2.94, 5.73, 1.0], [5.72, 4.92, 7.95], [0.97, 0.65, 3.15], [1.87, 3.75, 6.98], [9.53, 4.66, 0.39], [0.11, 8.44, 3.56], [9.46, 7.72, 5.88], [1.82, 10.31, 0.88], [0.61, 5.97, 2.22], [0.7, 0.91, 5.75], [1.07, 5.71, 9.49], [3.08, 1.99, 1.29], [2.0, 8.41, 9.18], [7.97, 1.03, 9.32], [5.09, 8.65, 4.96], [6.91, 2.62, 7.13], [5.76, 9.89, 2.7], [9.5, 6.58, 8.28], [4.86, 7.26, 7.06], [5.29, 7.3, 1.71], [6.27, 6.56, 4.26], [2.89, 0.46, 9.13], [5.72, 0.23, 8.0], [9.55, 2.77, 5.55]], "Si": [[5.28, 0.52, 3.57], [3.35, 3.23, 6.7], [2.15, 6.49, 2.2], [9.18, 6.31, 6.7], [9.77, 1.18, 5.46], [4.78, 6.2, 8.28]]}}, "density": {"method": "The volume that VASP's r²SCAN+rVV10 gave after the learned potential's quench.", "known_error": "It was 4% from the measured density (root mean square) in 45 oxide glasses and dense films.", "g_per_cm3": 4.92}, "thermal_conductivity": {"method": "Calculated by the harmonic theory of Allen and Feldman, in r²SCAN+rVV10 without spin, by our plane-wave PAW DFT code. That relaxed the cell's atoms again at its volume, to 0.003 eV/Å, and found its force constants by perturbation theory, at 500 eV and Γ. They were interpolated to 4×4×4 wavevectors, with the long-ranged forces of the Born charges. A mode's diffusivity sums its couplings to the others by the heat flux, and we gave that sum's delta function a Gaussian's standard deviation of 1.1 meV, which is four spacings of the lower half of the modes. The modes have Bose–Einstein statistics, and the structure is frozen at every temperature. Anharmonicity, the long free paths of sound waves, any electrons' heat and a film's interfaces are left out.", "known_error": "It usually reads low, and it failed its check on films. For about 55 bulk oxide glasses at room temperature, it gave a median 0.8 of the measured value, and 0.65 to 1.1 for eight in ten. About a quarter of those were measured as diffusivities, which we multiplied by our own heat capacities. For 19 oxide and nitride films the median was 0.8 too, but that range was 0.5 to 1.6, and it predicted the changes between one laboratory's films no better than assuming none. In–Zn and In–Ga–Zn oxides read 0.45 to 0.75, and no oxide of Hf or Zr could be checked. Other temperatures are nearly unchecked, and the cold values can be much lower still, as Si₃N₄'s was at 100 K.", "at_300_k_w_per_m_k": 0.903, "along_x_y_and_z_at_300_k_w_per_m_k": [0.953, 0.927, 0.828], "by_temperature_w_per_m_k": {"100 K": 0.481, "150 K": 0.655, "200 K": 0.77, "250 K": 0.848, "300 K": 0.903, "400 K": 0.971, "500 K": 1.01, "600 K": 1.03}}, "dielectric_response": {"method": "Perturbation theory in r²SCAN+rVV10 by our DFT code, on a shifted 2×2×2 mesh, with the ions' part from the harmonic modes at Γ. One soft mode can dominate that part in a cell.", "known_error": "These weren't themselves checked against measurements. In 356 oxide cells both constants were a median 2% above those of a method in VASP, whose static constant erred by about 25% against measured oxides. That one was 1.6 to 1.8 times too high for five of nine films with much La or Zr, and only 0.4 to 0.6 of the four highest measured constants, those of Nb₂O₅, SrTa₂O₆, LaLuO₃ and a bismuth borate.", "electronic_dielectric_constant": 3.41, "static_dielectric_constant": 11.1, "mean_born_charges_e": {"Ga": 3.0, "O": -1.93, "Si": 3.29}}, "run_times": ["r²SCAN+rVV10 relaxation, perturbation theory with a field and Allen–Feldman sums in our DFT code (103 atoms): 407 s on 16 vCPUs (AMD EPYC)."]}